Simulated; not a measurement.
{"formula": "Y6GeC2Se3", "space_group": "C2/m", "property": "electric field gradients and quadrupole couplings", "method": {"name": "r²SCAN", "program": "dft", "known_error": "In our tests on 74 crystals, 83 quadrupole couplings of various elements lay typically 10% from the measured ones, and within 25% four times in five, though small ones can be far off."}, "notes": ["The gradients are for atoms at rest. Vzz is the tensor's principal value of largest size. A coupling is the size of eQVzz/h, for the isotope's tabulated quadrupole moment Q (Stone, IAEA, INDC(NDS)-0833, 2021). A site's number counts its element's sites in the structure's order."], "caution": "Some of these results are doubtful; see the notes after them.", "structure": {"cell": {"a": 17.401, "b": 3.862, "c": 8.08, "beta": 105.11}, "sites": [["Y", "4i", 0.1684, 0, 0.1221], ["Y", "4i", 0.1792, 0, 0.5586], ["Y", "4i", 0.4827, 0, 0.7438], ["Ge", "2a", 0, 0, 0], ["C", "4i", 0.3285, 0, 0.6581], ["Se", "2c", 0, 0, 0.5], ["Se", "4i", 0.3363, 0, 0.1692]], "relaxed_in": "r²SCAN", "starting_structure": "a calculated one from the Alexandria database"}, "values": {"sites": {"Y1": {"Vzz_1e21_V_per_m2": -2.08, "asymmetry": 0.4}, "Y2": {"Vzz_1e21_V_per_m2": 1.75, "asymmetry": 0.11}, "Y3": {"Vzz_1e21_V_per_m2": 1.51, "asymmetry": 0.16}, "Ge": {"Vzz_1e21_V_per_m2": 5.23, "asymmetry": 0.52, "Vzz_axis": "along b", "isotope": "73Ge", "quadrupole_coupling_size_MHz": 24.8, "highest_NQR_line_MHz": 4.04}, "C": {"Vzz_1e21_V_per_m2": -0.34, "asymmetry": 0.76}, "Se1": {"Vzz_1e21_V_per_m2": 3.65, "asymmetry": 0.86}, "Se2": {"Vzz_1e21_V_per_m2": 2.81, "asymmetry": 0.19}}}, "ground_state": {"method": "r²SCAN", "program": "dft", "energy_above_hull_meV_per_atom": 51, "magnetic_order": "none"}, "notes_on_the_results": {"notes": ["By Löwdin's projections, Ge's p orbital along the axis of Vzz holds 1.06 electrons, and the two across it 1.16 each on average. These counts move charge from anions to cations, so they compare only between sites with like neighbours, and to about 0.03 electron. In our tests an imbalance of under 0.2 electron followed the gradient poorly.", "At Y1, Y2, Y3, C, Se1 and Se2, a coarser mesh of k-points may change the gradient by up to a quarter, or by 0.04 × 10²¹ V/m² where it is small.", "Where the asymmetry is near 1, Vzz's sign and axis say little."]}, "run_times": {"this_property": ["r²SCAN single point with electric field gradients, 2 runs (12 atoms): 16 s (405 k-points) and 20 s (756 k-points) on 16 vCPUs (AMD EPYC).", "r²SCAN single point (12 atoms, 405 k-points): 21 s on 16 vCPUs (AMD EPYC).", "Together these used 15 vCPU-minutes."]}}